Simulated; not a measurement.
{"material": "Fm-3m LaSe(100) on I4/mcm Ta₂B(211)", "family": "joints between two conductors", "design": {"substrate": "Ta2B", "film": "LaSe", "fit": 1}, "method": "One abrupt interface between two stoichiometric slabs in vacuum, at 0 K, with the film strained to the substrate. Indices are on the axes of each space group's standard setting. Each crystal was relaxed beforehand in r²SCAN+rVV10 in VASP. The learned potential PET-MAD ranked its faces and endings, and with D3 chose the arrangement, and but for magnetic metals and some other magnets set the film's thinning and inner displacements and each slab's far face, which DFT holds as they are. r²SCAN+rVV10 in our DFT code (PAW, 480 eV, dipole correction) relaxed up to 6 Å on each side of the interface, and the same atoms of each slab alone, for up to three pairs of endings. The values are those of the pair with the highest work of separation less the cost of its two cuts, which is the potential's less what the bare slabs gain in DFT.", "check_against_measurements": {"summary": "The works were compared with published values for 30 pairs. The 6 pairs of solid elements, whose values rest on estimated surface energies, were 0.27 J/m² off (root mean square), but the 24 of a metal on a carbide, nitride or boride, mostly measured as liquid drops and then raised by 28% (the median by which the solid metals' calculated surface energies exceed their liquids' measured surface tensions), were 1.3 J/m² too high on average, and their differences hardly beat predicting none (1.15 against 1.26 J/m²). The work functions of 41 faces, nearly all of elements, were 0.31 eV off, and 0.11 eV too low on average. Works between other compounds, and the distance, are unchecked. About a fifth of the library was added after this comparison: most of its magnets, ordered alloys and semimetals, every crystal of over 24 atoms, and those with Pr, Nd or a noble gas.", "properties": {"work of separation": {"bar": "missed, with an error in a change of 1.18 J/m², against a bar of 0.45 and 1.44 for predicting no change", "least_change_taken_as_resolved": "1.45 J/m²"}, "contact potential": {"bar": "missed, with an error in a change of 0.41 eV, against a bar of 0.30 and 0.82 for predicting no change", "least_change_taken_as_resolved": "0.45 eV"}}}, "warnings": ["Nothing tests how far the two crystals would react in time, or whether this interface could be grown. Other faces, endings or oxygen contents can give very different values."], "substrate": {"formula": "Ta2B", "space_group": "I4/mcm", "lattice_lengths_A": [5.768, 5.768, 4.861], "face": "(211)", "cells_in_the_ending": 1, "outer_planes_before_relaxing": "TaB, Ta₂ at 0.6 Å, TaB at 1.0 Å, TaB at 2.4 Å", "on_the_relaxed_bare_face": "each element's outermost atom lies at a depth of 0.0 Å for B and 0.1 Å for Ta", "bare_work_function_eV": 4.59}, "film": {"formula": "LaSe", "space_group": "Fm-3m", "lattice_lengths_A": [6.083, 6.083, 6.083], "face": "(100)", "cells_in_the_ending": 1, "outer_planes_before_relaxing": "LaSe, LaSe at 3.0 Å", "on_the_relaxed_bare_face": "each element's outermost atom lies at a depth of 0.0 Å for Se and 0.3 Å for La", "note": "The lattice lengths are the unstrained crystal's, and the bare levels the strained film's.", "bare_work_function_eV": 2.35}, "fit": "4 cells of LaSe(100) on 2 of Ta₂B(211), with [01-1] along [11-3], in 71.0 Å² and 104 atoms; the film is strained by −1.2% and −3.0% in the plane and +0.7% along its normal", "values": {"work_of_separation_J_per_m2": 2.23, "shortest_distance_across_A": 2.57, "contact_potential_eV": -2.24}, "standard_errors": {}, "definitions": {"work_of_separation_J_per_m2": "The energy to part the interface into two relaxed slabs, with the film still strained.", "shortest_distance_across_A": "The shortest distance between an atom of the substrate and one of the film.", "contact_potential_eV": "The film's work function less the substrate's, on the bare faces that join."}, "search": ["the learned potential PET-MAD, with D3's dispersion, relaxed 32 placings, and has a work of separation of 2.35 J/m² for this one", "Ta₂B ends, before relaxing and in one cell of its face, in TaB, Ta₂ at 0.6 Å, TaB at 1.0 Å, TaB at 2.4 Å", "LaSe ends, before relaxing and in one cell of its face, in LaSe, LaSe at 3.0 Å"], "other_endings": [], "bonding": "shortest distance across 2.57 Å (La–B, the film's atom first); contacts within 1.17 times their covalent radii and 0.7 Å of both atoms' shortest: La–B 5.6 per nm² at 2.57–3.20 Å, Se–Ta 7.0 per nm² at 2.79–3.05 Å, La–Ta 9.9 per nm² at 3.10–3.58 Å", "structure": {"cell_A": [[3.733, 7.475, 0.0], [-5.763, 7.475, 0.0], [0.0, 0.0, 38.4]], "symbols": "B Ta Ta Ta Ta B B Ta Ta Ta Ta B B Ta Ta Ta Ta B B Ta Ta Ta Ta B B Ta Ta Ta Ta B B Ta Ta Ta Ta B B Ta Ta Ta Ta B B Ta Ta Ta Ta B B Ta Ta Ta Ta B B Ta Ta Ta Ta B B Ta Ta Ta Ta B B Ta Ta Ta Ta B La Se La Se La Se La Se La Se La Se La Se La Se La Se La Se La Se La Se La Se La Se La Se La Se", "substrate_atoms": 72, "positions_from_the_learned_potential_A": [[0.86, 3.3, 7.3], [3.28, 7.02, 7.39], [-2.56, 11.28, 7.48], [-3.72, 8.74, 7.64], [0.88, 5.66, 7.9], [-1.21, 9.42, 7.96], [1.95, 7.22, 9.41], [0.84, 3.44, 9.59], [-5.11, 7.81, 9.81], [-2.49, 12.7, 9.84], [-2.59, 9.63, 10.16], [0.96, 5.83, 10.31], [-0.48, 3.79, 11.64], [2.06, 7.36, 11.79], [1.98, 4.27, 12.13], [0.74, 1.78, 12.13], [-0.35, 6.18, 12.51], [-2.65, 9.62, 12.7], [-3.9, 7.87, 13.84], [-0.43, 3.85, 14.03], [-1.52, 8.28, 14.41], [2.05, 5.75, 14.41], [-3.86, 10.14, 14.75], [-0.26, 6.26, 14.89], [-2.76, 11.66, 16.23], [-3.93, 7.89, 16.38], [0.7, 4.81, 16.68], [-1.44, 9.68, 16.75], [3.14, 6.61, 16.92], [-3.74, 10.26, 17.15], [-5.3, 8.08, 18.58], [-2.7, 11.84, 18.58], [-2.83, 8.76, 19.09], [0.83, 6.19, 19.18], [0.62, 3.0, 19.19], [3.19, 6.73, 19.15], [-0.16, 10.78, 7.3], [-1.47, 7.02, 7.39], [-1.55, 3.81, 7.48], [1.03, 8.74, 7.64], [-3.87, 5.66, 7.9], [-0.2, 1.94, 7.96], [-2.8, 7.22, 9.41], [-0.18, 10.92, 9.59], [-0.36, 7.81, 9.81], [-1.47, 5.22, 9.84], [-1.58, 2.16, 10.16], [-3.78, 5.83, 10.31], [-1.49, 11.27, 11.64], [-2.69, 7.36, 11.79], [-2.77, 4.27, 12.13], [-0.28, 9.25, 12.13], [-1.37, 13.65, 12.51], [-1.64, 2.15, 12.7], [0.85, 7.87, 13.84], [-1.45, 11.32, 14.03], [-0.51, 0.8, 14.4], [-2.69, 5.76, 14.41], [0.89, 10.14, 14.74], [-1.27, 13.75, 14.87], [-1.74, 4.21, 16.19], [0.82, 7.88, 16.36], [-0.32, 12.28, 16.65], [-0.43, 2.22, 16.73], [-1.58, 6.65, 16.96], [0.99, 10.27, 17.13], [-0.53, 8.14, 18.66], [-1.62, 4.4, 18.51], [1.94, 8.84, 18.98], [-3.94, 6.16, 18.96], [-0.36, 10.61, 19.21], [-1.52, 6.71, 19.25], [-0.8, 11.76, 30.78], [0.18, 8.96, 31.1], [0.18, 8.95, 27.92], [-0.8, 11.76, 27.86], [-0.79, 11.76, 24.84], [0.19, 8.96, 24.82], [0.05, 8.79, 21.67], [-0.73, 11.73, 21.69], [-2.67, 8.02, 30.78], [-1.69, 5.22, 31.1], [-1.69, 5.22, 27.92], [-2.66, 8.02, 27.86], [-2.66, 8.03, 24.89], [-1.69, 5.22, 24.81], [-1.69, 5.17, 21.61], [-2.76, 8.07, 21.9], [-0.72, 2.42, 30.78], [-1.77, 14.57, 31.1], [-1.77, 14.56, 27.92], [-0.71, 2.41, 27.86], [-0.71, 2.42, 24.83], [-1.77, 14.56, 24.79], [-1.81, 14.63, 21.54], [-0.7, 2.4, 21.62], [1.15, 6.16, 30.78], [-3.64, 10.83, 31.1], [-3.64, 10.82, 27.92], [1.15, 6.15, 27.86], [1.15, 6.16, 24.9], [-3.64, 10.83, 24.89], [-3.55, 10.9, 21.82], [1.11, 6.12, 21.93]], "relaxed_positions_A": [[0.86, 3.3, 7.3], [3.28, 7.02, 7.39], [-2.56, 11.28, 7.48], [-3.72, 8.74, 7.64], [0.88, 5.66, 7.9], [-1.21, 9.42, 7.96], [1.95, 7.22, 9.41], [0.84, 3.44, 9.59], [-5.11, 7.81, 9.81], [-2.49, 12.7, 9.84], [-2.59, 9.63, 10.16], [0.96, 5.83, 10.31], [-0.48, 3.79, 11.64], [2.06, 7.36, 11.79], [1.98, 4.27, 12.13], [0.74, 1.78, 12.13], [-0.35, 6.18, 12.51], [-2.65, 9.62, 12.7], [-3.9, 7.87, 13.84], [-0.43, 3.85, 14.03], [-1.52, 8.27, 14.41], [2.01, 5.74, 14.41], [-3.86, 10.14, 14.76], [-0.32, 6.21, 14.92], [-2.73, 11.68, 16.2], [-3.93, 7.87, 16.38], [0.74, 4.79, 16.7], [-1.46, 9.68, 16.77], [3.14, 6.61, 16.93], [-3.78, 10.23, 17.18], [-5.29, 8.11, 18.57], [-2.7, 11.85, 18.58], [-2.82, 8.77, 19.1], [0.82, 6.2, 19.18], [0.61, 3.01, 19.22], [3.18, 6.71, 19.15], [-0.16, 10.78, 7.3], [-1.47, 7.02, 7.39], [-1.55, 3.81, 7.48], [1.03, 8.74, 7.64], [-3.87, 5.66, 7.9], [-0.2, 1.94, 7.96], [-2.8, 7.22, 9.41], [-0.18, 10.92, 9.59], [-0.36, 7.81, 9.81], [-1.47, 5.22, 9.84], [-1.58, 2.16, 10.16], [-3.78, 5.83, 10.31], [-1.49, 11.27, 11.64], [-2.69, 7.36, 11.79], [-2.77, 4.27, 12.13], [-0.28, 9.25, 12.13], [-1.37, 13.65, 12.51], [-1.64, 2.15, 12.7], [0.85, 7.87, 13.84], [-1.45, 11.32, 14.03], [-0.51, 0.79, 14.4], [-2.73, 5.76, 14.4], [0.89, 10.14, 14.75], [-1.31, 13.71, 14.9], [-1.7, 4.25, 16.15], [0.82, 7.86, 16.36], [-0.3, 12.25, 16.66], [-0.44, 2.22, 16.72], [-1.57, 6.65, 16.99], [0.96, 10.24, 17.16], [-0.51, 8.16, 18.65], [-1.61, 4.39, 18.5], [1.96, 8.84, 18.98], [-3.92, 6.19, 18.91], [-0.33, 10.64, 19.24], [-1.51, 6.72, 19.28], [-0.82, 11.67, 30.83], [0.15, 8.87, 31.15], [0.16, 8.86, 27.97], [-0.82, 11.66, 27.92], [-0.82, 11.67, 24.89], [0.17, 8.87, 24.85], [0.03, 8.68, 21.67], [-0.75, 11.62, 21.82], [-2.69, 7.93, 30.83], [-1.71, 5.13, 31.15], [-1.71, 5.12, 27.97], [-2.68, 7.93, 27.92], [-2.68, 7.93, 24.95], [-1.72, 5.12, 24.82], [-1.72, 5.15, 21.6], [-2.78, 7.99, 21.98], [-0.74, 2.33, 30.83], [-1.79, 14.47, 31.15], [-1.79, 14.47, 27.97], [-0.74, 2.32, 27.92], [-0.73, 2.32, 24.88], [-1.79, 14.47, 24.83], [-1.83, 14.54, 21.58], [-0.73, 2.34, 21.67], [1.13, 6.06, 30.83], [-3.66, 10.74, 31.15], [-3.66, 10.73, 27.97], [1.13, 6.06, 27.92], [1.12, 6.07, 24.95], [-3.67, 10.74, 24.92], [-3.58, 10.78, 21.88], [1.12, 6.02, 21.97]], "largest_force_eV_per_A": 0.035}, "run_times": ["structure search with the learned potential PET-MAD and D3 (104 atoms): 182 s on 16 vCPUs (AMD EPYC).", "r²SCAN+rVV10 relaxation of a slab in our DFT code, 3 runs (32 to 104 atoms): 32 to 407 s each on 16 vCPUs (AMD EPYC).", "r²SCAN+rVV10 single point of a slab in our DFT code, 3 runs (32 to 104 atoms): 18 to 243 s each on 16 vCPUs (AMD EPYC)."]}